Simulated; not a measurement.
{"formula": "Ti3V3Au2", "space_group": "R32", "property": "plasma frequency and Fermi velocity", "method": {"name": "r²SCAN", "program": "The DFT code and BoltzTraP2 26.3.1", "known_error": "In our tests on 28 metals, its plasma frequencies missed the measured ones by 13% in the median and were mostly too high, most of all in the magnets Fe and FeSn, at 1.7 and 2.6 times the measured."}, "notes": ["BoltzTraP2 interpolated the bands from 1652 irreducible k-points. The sums over the Fermi surface are at 300 K, without spin–orbit coupling. The plasma frequency is Drude's, unscreened. All electrons are taken to have one mean free path λ, which isn't calculated. Correlations that make electrons heavier are left out.", "These are the figures of the magnetic order that is given, and can change much with that order.", "The remaining notes are on the crystal's structure and ground state.", "A non-collinear magnetic order, of which none was calculated, may be lower.", "r²SCAN can give a metal moments that are too large, or that the real one lacks, and can choose the wrong order."], "values": {"plasma_frequency_eV": 1.06, "rms_fermi_velocity_1e5_m_per_s": 1.4, "resistivity_times_mean_free_path_1e-16_ohm_m2": 69.4, "lowest_plasma_frequency_eV": 0.93, "highest_plasma_frequency_eV": 1.12, "resistivity_times_mean_free_path_along_best_axis_1e-16_ohm_m2": 64.8, "resistivity_times_mean_free_path_along_worst_axis_1e-16_ohm_m2": 80.9}, "structure": {"cell": {"a": 7.061, "c": 8.669}, "sites": [["Ti", "9d", 0.2573, 0, 0], ["V", "9e", 0.7578, 0, 0.5], ["Au", "6c", 0, 0, 0.2456]], "relaxed_in": "r²SCAN", "starting_structure": "a calculated one from the Open Quantum Materials Database"}, "ground_state": {"method": "r²SCAN", "program": "dft", "energy_above_hull_meV_per_atom": 0, "magnetic_order": "antiferromagnetic"}, "notes_on_the_results": {"notes": ["The plasma frequency is 1.12 eV in the ab plane and 0.93 along c, with a root mean square of 1.06. On their own k-mesh, these sums have 0.35 states per eV and atom at the Fermi level.", "The resistivity times λ is 64.8 × 10⁻¹⁶ Ω m² in the ab plane and 80.9 along c, with a harmonic mean of 69.4."]}, "run_times": {"this_property": ["r²SCAN single point with band energies, 12 runs (16 atoms, 7×7×7 k-mesh, spin-polarised): from 34 s (bands at 44 k-points) to 3.3 min (bands at 550 k-points) on 16 vCPUs (AMD EPYC), summing to 25 min.", "BoltzTraP2, band interpolation and Boltzmann transport, 5 runs (16 atoms, 18 bands): from 8 s (44 irreducible k-points) to 36 s (1,652 irreducible k-points) on 4 vCPUs (AMD EPYC), summing to 73 s.", "Together these used 6.7 vCPU-hours."]}}